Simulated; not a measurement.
{"formula": "BaLaCuO4", "space_group": "I4mm", "property": "electronic permittivity and Born charges", "method": {"name": "HSE06 perturbation theory, with the ions held, on the structure from r²SCAN, in its magnetic order and averaged over that order's domains", "program": "dft", "known_error": "In our tests of HSE06 on 15 magnetic insulators, beside four in which it gave no value or didn't finish, the electronic permittivity was typically 6% from the measured one, and no crystal's mean error was much over 10%, except in two compounds of Eu, whose values were 20 and 51% too high."}, "notes": ["The indices and the reflectance, at normal incidence, hold well below the gap and above the vibrations, and the polarisability is by Clausius and Mossotti's relation. A single permittivity is a mean over directions, and the single index and the reflectance follow from the mean electronic permittivity. The principal indices are listed lowest first, and the birefringence is their spread.", "Tensors have x along a and y in the plane of a and b, and a Born tensor is that of the atom at its site's listed position, with a row for each direction of the field. An element's sites are numbered in the structure's order.", "The structure's stability wasn't tested in HSE06.", "The remaining notes are on the crystal's structure and ground state.", "r²SCAN can choose the wrong magnetic order, or give one to a crystal that really has none."], "caution": "Some of these results are doubtful; see the notes after them.", "values": {"electronic_permittivity": 7.46, "refractive_index": 2.73, "principal_refractive_indices": [2.685, 2.685, 2.82], "birefringence": 0.135, "reflectance_below_the_gap": 0.215, "electronic_polarisability_Å3_per_formula_unit": 16.0, "electronic_permittivity_tensor": [[7.21, 0, 0], [0, 7.21, 0], [0, 0, 7.95]], "born_charges_e": [{"site": "Ba", "mean": 2.81, "tensor": [[2.65, 0, 0], [0, 2.65, 0], [0, 0, 3.14]]}, {"site": "La", "mean": 4.06, "tensor": [[3.84, 0, 0], [0, 3.84, 0], [0, 0, 4.49]]}, {"site": "Cu", "mean": 3.25, "tensor": [[3.81, 0, 0], [0, 3.81, 0], [0, 0, 2.13]]}, {"site": "O1", "mean": -3.02, "tensor": [[-2.09, 0, 0], [0, -2.09, 0], [0, 0, -4.89]]}, {"site": "O2", "mean": -2.11, "tensor": [[-2.04, 0, 0], [0, -2.04, 0], [0, 0, -2.25]]}, {"site": "O3", "mean": -2.5, "tensor": [[-4.08, 0, 0], [0, -2.1, 0], [0, 0, -1.31]]}]}, "structure": {"cell": {"a": 3.907, "c": 12.874}, "sites": [["Ba", "2a", 0, 0, 0], ["La", "2a", 0, 0, 0.28], ["Cu", "2a", 0, 0, 0.6445], ["O", "2a", 0, 0, 0.4661], ["O", "2a", 0, 0, 0.8003], ["O", "4b", 0, 0.5, 0.1536]], "relaxed_in": "r²SCAN", "starting_structure": "a calculated one from the Alexandria database"}, "ground_state": {"method": "r²SCAN", "program": "dft", "energy_above_hull_meV_per_atom": 21, "magnetic_order": "antiferromagnetic"}, "notes_on_the_results": {"notes": ["Where the gap without exact exchange is narrow or closed, as it is here, HSE06's electronic permittivity can be far off.", "The remaining notes are on the crystal's structure and ground state.", "Without a U, the gap in r²SCAN of a compound with moments on an open d shell can be several times too narrow."]}, "run_times": {"this_property": ["HSE06 single point (14 atoms, 48 k-points, spin-polarised): 54 s on 16 vCPUs (Intel Xeon).", "HSE06 DFPT permittivity and Born charges with their ground state (14 atoms, 48 k-points, further k-points of its own for the field's response, spin-polarised): 6.0 min on 32 vCPUs (Intel Xeon).", "Together these used 3.4 vCPU-hours."]}}